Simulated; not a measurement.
{"formula": "BiCuF6", "space_group": "C2/m", "property": "altermagnetism and spin splitting", "method": {"name": "r²SCAN+U+rVV10 (U = 3 eV on Cu)", "program": "dft", "known_error": "Its classing of a given order agreed with a second analysis for all 137 antiferromagnets in our tests, so it is as sure as the calculated order and structure."}, "notes": ["The values leave out spin–orbit coupling.", "The remaining notes are on the crystal's structure and ground state.", "In our tests on five chlorides and bromides, the gap in r²SCAN with a U was up to 1.5 eV too narrow. We have tested no fluoride, whose gap may be several eV too narrow.", "r²SCAN+U+rVV10 can choose the wrong magnetic order, or give one to a crystal that really has none.", "Where Cu is beyond divalent, the gap and the moments can be false: r²SCAN with a U gave both to LaCuO₃, whose films are paramagnetic metals (Wang et al., arXiv:2504.07369, 2025)."], "structure": {"cell": {"a": 5.544, "b": 7.483, "c": 4.807, "beta": 100.93}, "sites": [["Bi", "2a", 0, 0, 0], ["Cu", "2d", 0, 0.5, 0.5], ["F", "4i", 0.2143, 0, 0.648], ["F", "8j", 0.1541, 0.3328, 0.7722]], "relaxed_in": "r²SCAN+U+rVV10 (U = 3 eV on Cu)", "starting_structure": "a calculated one from the Alexandria database"}, "values": {"is_altermagnet": false, "largest_spin_moment_within_a_sphere_μB": 1.2}, "ground_state": {"method": "r²SCAN+U+rVV10", "program": "dft", "energy_above_hull_meV_per_atom": 75, "magnetic_order": "antiferromagnetic"}, "notes_on_the_results": {"notes": ["In the calculated order, spins are parallel out to 4.66 Å, and opposed in all of the Cu–Cu pairs at 4.81 Å and in none at 5.54 Å. The real crystal's pattern can be another.", "It isn't an altermagnet, since a translation takes one spin's atoms to the other's, which makes the two spins' bands the same at every k-point. None of the orders that were searched is one."]}}